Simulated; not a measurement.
{"formula": "TlCuMnCl6", "space_group": "C2", "property": "magnetic ground state among collinear orders", "method": {"name": "r²SCAN+U+rVV10 (U = 3 eV on Cu and 1.7 eV on Mn)", "program": "dft", "known_error": "On oxides and halides with a U in our tests, it told rightly whether a magnet has a net moment or is an antiferromagnet in 158 of 184, missed measured ordered moments by 0.3 μB on average, and gave an order to 10 of 11 that really have none. Its competing phases and elements may have used any of our builds. Put on one zero, their energies agreed within 0.13 meV per atom in nine of ten, but about one magnetic run in fifty ended in another state."}, "notes": ["The moments are spins alone, and a site's is that within a sphere whose radius is about 0.4 of its atom's shortest bond.", "A label such as Cl2 counts that element's sites, in the structure's order.", "The values with spin–orbit coupling rest on a further run, with no atom moved and the spins started along c. All the others leave it out.", "In our tests on five chlorides and bromides, the gap in r²SCAN with a U was up to 1.5 eV too narrow.", "Where Cu is beyond divalent, the gap and the moments can be false: r²SCAN with a U gave both to LaCuO₃, whose films are paramagnetic metals (Wang et al., arXiv:2504.07369, 2025)."], "caution": "Some of these results are doubtful; see the notes after them.", "values": {"magnetic_order": "ferromagnetic", "kind_of_order_is_decided_in_this_method": true, "net_moment_μB_per_formula_unit": 5.0, "magnetisation_T": 0.25, "site_moments_μB": {"Cu": 0.59, "Mn": 3.8, "Cl2": -0.03, "Cl3": 0.11}, "with_spin_orbit": {"sizes_of_spin_moments_μB": {"Cu": 0.59, "Mn": 3.8}, "net_spin_moment_μB_per_formula_unit": 5.0}, "without_it_on_the_same_k_points": {"sizes_of_spin_moments_μB": {"Cu": 0.59, "Mn": 3.8}, "net_spin_moment_μB_per_formula_unit": 5.0}, "list_of_orders": [{"order": "parallel spins", "energy_meV_per_magnetic_atom": 0}, {"order": "spins opposed in none of the Cu–Mn pairs at 3.50 Å, none at 3.74 Å and half of the Cu–Cu pairs at 6.85 Å", "energy_meV_per_magnetic_atom": 1.6}, {"order": "spins opposed in none of the Cu–Mn pairs at 3.50 Å, none at 3.74 Å and all of the Cu–Cu pairs at 6.85 Å", "energy_meV_per_magnetic_atom": 3.1}, {"order": "spins opposed in all of the Cu–Mn pairs at 3.50 Å, none at 3.74 Å and none of the Cu–Cu pairs at 6.85 Å", "energy_meV_per_magnetic_atom": 6.6}, {"order": "Cu opposed to Mn (spins opposed in all of the Cu–Mn pairs at 3.50 Å, all at 3.74 Å and none of the Cu–Cu pairs at 6.85 Å)", "energy_meV_per_magnetic_atom": 7.4}]}, "structure": {"cell": {"a": 6.69, "b": 10.34, "c": 6.849, "beta": 94.88}, "sites": [["Tl", "2a", 0, 0, 0], ["Cu", "2b", 0, 0.6822, 0.5], ["Mn", "2b", 0, 0.3433, 0.5], ["Cl", "4c", 0.1163, 0.5137, 0.7048], ["Cl", "4c", 0.1592, 0.1974, 0.7101], ["Cl", "4c", 0.1761, 0.8289, 0.6911]], "relaxed_in": "r²SCAN+U+rVV10 (U = 3 eV on Cu and 1.7 eV on Mn)", "starting_structure": "a calculated one from the Alexandria database"}, "ground_state": {"method": "r²SCAN+U+rVV10", "program": "dft", "energy_above_hull_meV_per_atom": 81}, "notes_on_the_results": {"notes": ["By their coarse meshes of k-points, the list's energies can be several meV off.", "This is the lowest state found from 14 collinear starts. The list's distances and energies, per Cu or Mn atom, are from rougher runs with fewer k-points, on the structure relaxed from parallel spins. With the two compared states relaxed and with the full k-points, the best other state of short period (spins opposed in none of the Cu–Mn pairs at 3.50 Å, none at 3.74 Å and all of Cu–Cu at 6.85 Å) lies 2.9 meV per Cu or Mn atom higher. An order that turns over less often, as with two layers up and two down, or unevenly, as with one spin in four, lies closer to parallel spins, at +1.5 meV per Cu or Mn atom with the full k-points, but isn't counted as the best other state. The list leaves out further states, from +3.9 up.", "The electrons with a U may settle in several states, and this is the lowest that a search found in this cell."]}}